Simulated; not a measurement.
{"formula": "Bi4As3Te", "space_group": "Pm", "property": "relaxed structure and formation energy", "method": {"name": "r²SCAN+rVV10", "program": "dft", "known_error": "On compounds with a large volume per atom in our tests, it missed measured formation enthalpies by 0.06 eV per atom and volumes by 1.7% on average. Its competing phases and elements may have used one too. Put on one zero, their energies agreed within 0.13 meV per atom in nine of ten, but about one magnetic run in fifty ended in another state."}, "notes": ["A learned potential took the relaxation's first steps, and DFT finished it. No distortion of lower symmetry was looked for, except any that an order of spins or orbitals brings, so the crystal may be unstable against one.", "The values with spin–orbit coupling rest on a further run, with no atom moved. All the others leave it out. In our tests on four compounds of Pb, formation energies lay 0.12 eV per atom below measured enthalpies on average without the coupling, and 0.03 below with it.", "The hull is built from a list of measured and predicted phases of these elements, in the same method. Most of those were relaxed by a learned potential and then loosely by DFT, which in a few left the potential's cell as it was.", "Without spin–orbit coupling, which lowers free atoms of Tl, Pb, Bi and Po, the cohesive energy is too high.", "The states at the Fermi level are averaged over about 0.1 eV.", "A label such as Bi1 counts that element's sites, in the structure's order.", "The formation energy is relative to rhombohedral Bi, grey As and trigonal Te.", "Our list of phases has no other structure of this formula, so none was compared."], "values": {"formation_energy_eV_per_atom": -0.026, "energy_above_hull_meV_per_atom": 66, "cohesive_energy_eV_per_atom": 2.76, "band_gap_eV": 0.0, "states_at_fermi_level_per_eV_per_atom": 0.39, "unenhanced_sommerfeld_coefficient_mJ_per_K2_per_mol_of_atoms": 0.91, "density_g_per_cm3": 8.45, "volume_Å3_per_atom": 29.2, "magnetic_order": "none", "formation_energy_with_spin_orbit_eV_per_atom": 0.01, "band_gap_with_spin_orbit_eV": 0.0, "states_at_fermi_level_with_spin_orbit_per_eV_per_atom": 0.35, "dimensions_of_bonding": 3, "is_polar": true, "nearest_neighbours_Å": {"Bi–As": 2.8, "Bi–Te": 3.06}, "neighbours": {"Bi1": "4 As (1 at 2.83, 2 at 2.93 and 1 at 3.41 Å) and 2 Te at 3.29 Å", "Bi2": "4 As (1 at 2.80, 2 at 3.04 and 1 at 3.33 Å) and 2 Te at 3.14 Å [BiAs₄Te₂ octahedron, uneven bonds, angles 82 to 95°]", "Bi3": "5 As (2 at 2.82, 1 at 3.11 and 2 at 3.35 Å) and 1 Te at 3.06 Å [BiAs₅Te octahedron, uneven bonds, angles 76 to 95°]", "Bi4": "5 As (2 at 2.83, 1 at 2.88 and 2 at 3.41 Å) and 1 Te at 3.33 Å [BiAs₅Te octahedron, uneven bonds, angles 75 to 99°]", "As1 and As2": "6 Bi (3 at 2.80 to 2.83 and 3 at 3.33 to 3.41 Å)", "As3": "6 Bi at 2.88 to 3.11 Å", "Te": "6 Bi at 3.06 to 3.33 Å"}, "lowest_mixture_of_other_formulas": [{"formula": "BiAs", "space_group": "R3m", "share_of_atoms": 0.75, "formation_energy_eV_per_atom": -0.046, "structure_is_by_analogy": true}, {"formula": "Bi4Te3", "space_group": "R-3m", "share_of_atoms": 0.146, "formation_energy_eV_per_atom": -0.202, "structure_is_from": "the Materials Project"}, {"formula": "Bi2Te3", "space_group": "R-3m", "share_of_atoms": 0.104, "formation_energy_eV_per_atom": -0.268, "structure_is_from": "the Materials Project"}], "energy_above_that_mixture_meV_per_atom": 66}, "structure": {"cell": {"a": 7.673, "b": 4.139, "c": 7.684, "beta": 106.82}, "sites": [["Bi", "1a", 0, 0, 0], ["Bi", "1a", 0.4686, 0, 0.4641], ["Bi", "1b", 0.0234, 0.5, 0.4838], ["Bi", "1b", 0.5097, 0.5, 0.0032], ["As", "1a", 0.2374, 0, 0.6874], ["As", "1a", 0.7381, 0, 0.1937], ["As", "1b", 0.2456, 0.5, 0.2037], ["Te", "1b", 0.7452, 0.5, 0.7007]], "relaxed_in": "r²SCAN+rVV10", "before_relaxation": {"source": "a calculated one from the Alexandria database", "space_group": "Pm", "cell": {"a": 7.764, "b": 4.191, "c": 7.766, "beta": 107.14}, "sites": [["Bi", "1a", 0, 0, 0], ["Bi", "1a", 0.4699, 0, 0.4646], ["Bi", "1b", 0.0261, 0.5, 0.4828], ["Bi", "1b", 0.5122, 0.5, 0.0021], ["As", "1a", 0.2402, 0, 0.6891], ["As", "1a", 0.7403, 0, 0.1952], ["As", "1b", 0.2454, 0.5, 0.2008], ["Te", "1b", 0.7456, 0.5, 0.6985]]}}, "notes_on_the_results": {"notes": ["No moments survive from a start with parallel spins."]}, "run_times": {"relaxation_and_ground_state": ["The learned potential PET-MAD, first guess at the structure, which DFT may not use (8 atoms): 13 s on 4 vCPUs (Intel Xeon).", "r²SCAN+rVV10 single point, 2 runs (8 atoms): 17 s (144 k-points, light settings) and 23 s (36 k-points, spin-polarised) on 4 vCPUs (AMD EPYC).", "r²SCAN+rVV10 single point, 2 runs (8 atoms): 11 s (144 k-points, spin-polarised, light settings) and 16 s (384 k-points) on 16 vCPUs (AMD EPYC).", "r²SCAN+rVV10 relaxation, 2 runs (8 atoms): 24 s (168 k-points, 9 steps) and 40 s (384 k-points, 8 steps) on 16 vCPUs (AMD EPYC).", "r²SCAN+rVV10 single point with band energies (8 atoms, 200 k-points, bands at 286 k-points): 22 s on 16 vCPUs (AMD EPYC).", "r²SCAN+rVV10 single point with density of states (8 atoms, 80 k-points, 640-point k-mesh for the density of states): 14 s on 16 vCPUs (AMD EPYC).", "r²SCAN+rVV10+SOC single point with density of states (8 atoms, 80 k-points, 640-point k-mesh for the density of states): 52 s on 16 vCPUs (AMD EPYC).", "Together these used 51 vCPU-minutes."]}}